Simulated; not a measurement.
{"material": "Ru on InGaAs₂(110)", "family": "semiconductors under one contact", "design": {"semiconductor": "InGaAs2", "face": "(110)", "contact": "Ru"}, "name": "Ru on InGaAs₂(110)", "semiconductor": "InGaAs2", "semiconductor_face": "(110)", "contact": "Ru", "contact_structure": "hcp", "contact_space_group": "P6_3/mmc", "spin": "none, so any magnetic order is left out", "terminating_element": null, "segregated_element": null, "method": "Periodic cells of alternating semiconductor and contact, each with two interfaces and its own orientation of the contact, which takes the strain. The learned potential PET-MAD chose each cell's endings and arrangement. Our DFT code then relaxed all but the semiconductor's middle in r²SCAN (PAW, 480 eV). A barrier joins r²SCAN's Fermi level to the bulk's HSE06 band edges through the electrostatic potential in that middle, with spin–orbit coupling in the valence edge. It and the interface energy are means of the cell's two interfaces. The interface energy is against the bulk semiconductor and the strained contact, whose strain energy is the learned potential's, at the chemical potentials given, which are in the middle of any range that is left free, and against the pure element for any added atoms. That with no reservoir has each cell at the potentials that favour it least, of those that the two crystals allow with the difference between the two mixed elements held as given. A relaxation has settled once its forces are under 0.12 eV/Å and the next step promises under 0.03 eV, or once they are under 0.35 eV/Å and two steps have gained under 0.03 eV.", "check_against_measurements": {"summary": "The calculated electron barriers were compared with 84 published values, for cleanly laid metals and a few silicides on 16 semiconductors, and their difference between two semiconductors under one contact was 0.42 eV off (root mean square), or 0.38 eV without two partly finished cases. Diamond, SiC, GaN and ZnO were then set aside, as their barriers had been 0.6 to 1.2 eV off in separate checks of changing the contact, and on the other eleven it was 0.30 eV off, against 0.58 eV for predicting none, with barriers that were 0.16 eV too low on average, and nearly 0.4 eV on ZnS, ZnTe and CdTe. The difference between two contacts on one III–V crystal was worse than predicting none, and so was that between two nitrides or other such compounds on Si or Ge. On Ge, counting a later comparison, six of the seven contacts that were calculated under 0.35 eV measure 0.49 to 0.60. The ordered alloys, InAs, GaSb, AlSb, AlP, BP, BAs, BeTe, CdSe, the polar faces of CdS, compound contacts on any of these but Si and Ge, hole barriers, interface energies and the effect of changing the face are unchecked.", "properties": {"electron barrier": {"bar": "missed, with an error in a change of 0.42 eV, against a bar of 0.40 and 1.50 for predicting no change, once two partly finished cases are counted", "least_change_taken_as_resolved": "0.45 eV"}}, "failed": {"a barrier's change between two contacts on one III–V crystal": "an error in a change of 0.22 eV, against a bar of 0.40 and 0.17 for predicting no change", "a barrier's change between two nitrides or other such compounds on Si or Ge": "an error in a change of 0.36 eV, against a bar of 0.40 and 0.26 for predicting no change"}}, "notes": ["arsenic's chemical potential is against its layers as r²SCAN relaxed them, which lie much further apart than in grey arsenic", "every interface is clean and at 0 K; the search lets the outer 3 to 4 Å of each crystal mix, which for a reactive metal can take up most or all of the contact, as that may be only 11 Å thick", "the search is short and can miss the lowest arrangement, and the barriers have no image lowering or band bending", "the k-mesh is shifted to leave out the zone's centre, so states at a band's very edge aren't sampled; a negative barrier means that the Fermi level lies in the band, and its size is rough", "VASP supplied the band edges' small steps from the k-mesh to the true extrema, and the spin–orbit shift", "the two mixed elements' chemical potentials differ as the energies of formation of InAs and GaAs do, or as nearly as the contact allows", "InGaAs₂ is an ordered crystal, which stands for the alloy with equal parts"], "caution": "Some of these results are doubtful; see the notes after them.", "electron_barrier_eV": -0.44, "hole_barrier_eV": 0.96, "hse06_band_gap_eV": 0.52, "interface_energy_J_per_m2": 1.05, "interface_energy_with_no_reservoir_J_per_m2": 1.1, "values_are": "means over the cells", "cells_without_a_result": 0, "barrier_standard_error_eV": 0.1, "barrier_standard_error_is": "from the 0.14 eV by which such a contact's cells usually scatter", "chemical_potentials_against_the_elements_eV": {"In": -0.36, "Ga": -0.49, "As": -0.36, "Ru": 0.0}, "cells": [{"contact_face": "(0001)", "contact_strains_percent": [2.4, 1.1], "area_angstrom2": 98.4, "formula": "As55Ga29In24Ru120", "electron_barrier_eV": -0.42, "hole_barrier_eV": 0.94, "interface_energy_J_per_m2": 1.04, "rough_electron_barriers_at_the_semiconductors_upper_and_lower_faces_from_the_field_in_its_middle_eV": [-0.34, -0.5], "k_mesh": [4, 2, 1], "largest_force_eV_per_angstrom": 0.077, "relaxation_settled": true, "thickest_mixed_layer_angstrom": 0.0, "contact_atoms": 120, "contact_atoms_over_3.6_angstrom_from_the_semiconductors": 90, "structure_from_the_learned_potential": {"lattice_angstrom": [[-8.308, 0.0, 0.0], [-4.154, -11.84, 0.0], [-2.598, 4.222, 44.238]], "species": ["Ru", "Ru", "Ru", "Ru", "Ru", "Ru", "Ru", "Ru", "Ru", "Ru", "Ru", "Ru", "Ru", "Ru", "Ru", "Ru", "Ru", "Ru", "Ru", "Ru", "Ru", "Ru", "Ru", "Ru", "Ru", "Ru", "Ru", "Ru", "Ru", "Ru", "As", "As", "As", "As", "As", "As", "Ga", "Ga", "Ga", "Ga", "As", "As", "As", "In", "As", "In", "In", "In", "Ga", "Ga", "Ga", "Ga", "As", "As", "As", "As", "As", "In", "As", "In", "As", "In", "As", "In", "Ga", "As", "Ga", "As", "Ga", "As", "Ga", "As", "As", "In", "As", "In", "As", "In", "As", "In", "Ga", "As", "Ga", "As", "Ga", "As", "Ga", "As", "As", "In", "As", "In", "As", "In", "As", "In", "Ga", "As", "Ga", "As", "Ga", "As", "Ga", "As", "As", "As", "As", "As", "In", "In", "In", "In", "Ga", "Ga", "Ga", "Ga", "As", "As", "As", "As", "In", "As", "In", "As", "As", "In", "As", "In", "Ga", "Ga", "Ga", "Ga", "Ga", "As", "As", "As", "As", "As", "Ru", "Ru", "Ru", "Ru", "Ru", "Ru", "Ru", "Ru", "Ru", "Ru", "Ru", "Ru", "Ru", "Ru", "Ru", "Ru", "Ru", "Ru", "Ru", "Ru", "Ru", "Ru", "Ru", "Ru", "Ru", "Ru", "Ru", "Ru", "Ru", "Ru", "Ru", "Ru", "Ru", "Ru", "Ru", "Ru", "Ru", "Ru", "Ru", "Ru", "Ru", "Ru", "Ru", "Ru", "Ru", "Ru", "Ru", "Ru", "Ru", "Ru", "Ru", "Ru", "Ru", "Ru", "Ru", "Ru", "Ru", "Ru", "Ru", "Ru", "Ru", "Ru", "Ru", "Ru", "Ru", "Ru", "Ru", "Ru", "Ru", "Ru", "Ru", "Ru", "Ru", "Ru", "Ru", "Ru", "Ru", "Ru", "Ru", "Ru", "Ru", "Ru", "Ru", "Ru", "Ru", "Ru", "Ru", "Ru", "Ru", "Ru"], "cartesian_positions_angstrom": [[-3.678, -8.532, -15.835], [-10.602, -10.877, -15.823], [-3.702, -3.791, -15.824], [-7.855, -1.431, -15.828], [-5.099, -6.158, -15.817], [-2.28, -6.157, -15.816], [-9.207, -3.802, -15.789], [-5.066, -1.417, -15.785], [-5.116, -10.883, -15.775], [-9.24, -8.517, -15.77], [-2.319, -1.395, -15.763], [-6.466, -8.521, -15.758], [-6.486, -3.792, -15.742], [-7.824, -10.904, -15.729], [-7.865, -6.122, -15.722], [-3.714, -6.954, -13.778], [-7.845, 0.144, -13.776], [-3.714, -2.204, -13.754], [-5.046, -4.58, -13.751], [-0.926, -2.169, -13.733], [-6.445, -2.171, -13.725], [-2.37, -4.521, -13.722], [-5.111, 0.137, -13.688], [-5.075, -9.269, -13.701], [-6.446, -6.937, -13.671], [-10.696, -9.365, -13.687], [-7.769, -9.344, -13.624], [-9.255, -6.927, -13.548], [-2.295, 0.114, -13.393], [-7.836, -4.54, -13.371], [-9.259, -8.684, -11.9], [-2.529, -6.048, -11.844], [-6.124, -3.668, -11.842], [-9.501, -3.584, -11.826], [-10.724, -11.054, -11.795], [-6.315, -9.962, -11.734], [-4.991, -7.175, -11.673], [-3.956, -0.733, -11.662], [-0.572, -0.711, -11.655], [-7.686, -6.296, -11.553], [-4.074, -1.417, -9.328], [-4.301, -7.458, -9.306], [-8.36, -1.287, -9.301], [-10.345, -8.778, -9.405], [-8.231, -7.144, -9.245], [-6.257, -2.846, -9.338], [-1.993, -3.027, -9.283], [-6.386, -9.004, -9.198], [-4.194, -5.955, -7.291], [-4.171, -0.038, -7.25], [-8.274, 0.044, -7.234], [-8.252, -5.865, -7.186], [-10.345, -10.45, -7.352], [-6.209, -4.509, -7.313], [-2.087, -4.634, -7.268], [-6.258, -10.576, -7.19], [-8.308, -7.283, -5.193], [-10.385, -8.88, -5.193], [-4.154, -7.283, -5.193], [-6.231, -8.88, -5.193], [-4.154, -1.363, -5.193], [-6.231, -2.96, -5.193], [-8.308, -1.363, -5.193], [-2.077, -2.96, -5.193], [-8.308, -5.92, -3.116], [-10.385, -10.478, -3.116], [-4.154, -5.92, -3.116], [-6.231, -10.478, -3.116], [-4.154, 0.0, -3.116], [-6.231, -4.557, -3.116], [-8.308, 0.0, -3.116], [-2.077, -4.557, -3.116], [-8.308, -7.283, -1.038], [-10.385, -8.88, -1.038], [-4.154, -7.283, -1.038], [-6.231, -8.88, -1.038], [-4.154, -1.363, -1.038], [-6.231, -2.96, -1.038], [-8.308, -1.363, -1.038], [-2.077, -2.96, -1.038], [-8.308, -5.92, 1.038], [-10.385, -10.478, 1.038], [-4.154, -5.92, 1.038], [-6.231, -10.478, 1.038], [-4.154, 0.0, 1.038], [-6.231, -4.557, 1.038], [-8.308, 0.0, 1.038], [-2.077, -4.557, 1.038], [-8.308, -7.283, 3.116], [-10.385, -8.88, 3.116], [-4.154, -7.283, 3.116], [-6.231, -8.88, 3.116], [-4.154, -1.363, 3.116], [-6.231, -2.96, 3.116], [-8.308, -1.363, 3.116], [-2.077, -2.96, 3.116], [-8.308, -5.92, 5.193], [-10.385, -10.478, 5.193], [-4.154, -5.92, 5.193], [-6.231, -10.478, 5.193], [-4.154, 0.0, 5.193], [-6.231, -4.557, 5.193], [-8.308, 0.0, 5.193], [-2.077, -4.557, 5.193], [-8.311, -1.377, 7.268], [-4.156, -1.384, 7.271], [-4.162, -7.281, 7.275], [-8.307, -7.286, 7.278], [-2.073, -2.956, 7.241], [-6.236, -8.868, 7.255], [-10.391, -8.872, 7.26], [-6.238, -2.991, 7.301], [-4.118, 0.041, 9.279], [-8.396, 0.037, 9.282], [-4.134, -5.918, 9.334], [-8.307, -5.969, 9.368], [-10.411, -10.569, 9.284], [-2.056, -4.616, 9.291], [-6.254, -10.398, 9.385], [-6.234, -4.593, 9.431], [-2.086, -2.992, 11.274], [-4.104, -1.338, 11.326], [-10.38, -8.984, 11.3], [-8.379, -1.335, 11.329], [-4.063, -7.295, 11.37], [-6.247, -2.833, 11.356], [-8.331, -7.378, 11.407], [-6.163, -8.918, 11.57], [-3.587, -6.71, 13.734], [-0.47, -0.891, 13.726], [-3.781, -0.953, 13.73], [-8.985, -6.788, 13.741], [-4.926, -9.947, 13.769], [-2.127, -3.746, 13.847], [-10.548, -9.955, 13.855], [-6.292, -5.895, 13.885], [-7.633, -9.934, 13.883], [-6.298, -2.765, 14.013], [-2.136, -1.925, 15.485], [-9.078, -9.002, 15.611], [-3.561, -8.999, 15.698], [-10.454, -6.655, 15.762], [-3.505, -4.327, 15.76], [-7.694, -1.915, 15.767], [-4.907, -1.914, 15.77], [-6.299, -4.354, 15.786], [-10.464, -11.436, 15.776], [-9.09, -4.327, 15.776], [-6.304, -9.027, 15.784], [-4.951, -6.659, 15.814], [-7.643, -6.646, 15.816], [-7.676, -11.424, 15.816], [-4.913, -11.412, 15.818], [-10.448, -9.814, 17.812], [-3.506, -2.709, 17.812], [-9.085, -2.705, 17.817], [-2.146, -5.076, 17.827], [-7.699, -9.792, 17.853], [-4.907, -9.798, 17.855], [-9.081, -7.472, 17.869], [-2.138, -0.374, 17.862], [-4.915, -0.347, 17.867], [-7.682, -0.353, 17.869], [-3.511, -7.462, 17.879], [-4.91, -5.078, 17.879], [-7.681, -5.076, 17.883], [-6.298, -7.456, 17.904], [-6.296, -2.709, 17.899], [-10.451, -11.394, 19.985], [-4.914, -11.398, 19.982], [-7.692, -1.938, 19.976], [-7.676, -11.396, 19.975], [-2.142, -1.94, 19.971], [-9.071, -4.289, 19.982], [-4.897, -1.938, 19.973], [-3.52, -4.289, 19.981], [-10.446, -6.662, 19.984], [-6.294, -4.298, 19.994], [-4.901, -6.667, 19.99], [-3.517, -9.045, 19.979], [-7.692, -6.668, 19.99], [-6.299, -9.042, 19.99], [-9.075, -9.045, 19.977], [-10.449, -9.819, 22.102], [-4.91, -9.815, 22.099], [-7.681, -0.348, 22.09], [-7.681, -9.817, 22.101], [-2.142, -0.348, 22.092], [-9.067, -2.714, 22.1], [-4.907, -0.348, 22.089], [-3.523, -2.713, 22.099], [-2.139, -5.08, 22.096], [-6.294, -2.709, 22.1], [-4.904, -5.08, 22.102], [-3.522, -7.453, 22.098], [-7.686, -5.078, 22.101], [-6.295, -7.45, 22.1], [-9.067, -7.453, 22.1], [-10.447, -11.41, 24.21], [-4.913, -11.404, 24.208], [-7.683, -1.932, 24.217], [-7.675, -11.406, 24.211], [-2.141, -1.929, 24.214], [-9.07, -4.3, 24.226], [-4.902, -1.932, 24.216], [-3.514, -4.298, 24.216], [-10.445, -6.664, 24.218], [-6.294, -4.3, 24.213], [-4.905, -6.67, 24.216], [-3.524, -9.034, 24.218], [-7.683, -6.667, 24.215], [-6.295, -9.034, 24.224], [-9.061, -9.034, 24.214], [-10.443, -9.815, 26.312], [-4.9, -9.83, 26.324], [-7.695, -0.341, 26.321], [-7.691, -9.825, 26.334], [-2.131, -0.348, 26.34], [-9.086, -2.711, 26.337], [-4.898, -0.346, 26.329], [-3.503, -2.717, 26.345], [-2.143, -5.091, 26.356], [-6.291, -2.71, 26.32], [-4.892, -5.077, 26.317], [-3.508, -7.45, 26.333], [-7.686, -5.084, 26.332], [-6.304, -7.438, 26.336], [-9.068, -7.452, 26.341]]}, "structure_relaxed_in_r2scan": {"lattice_angstrom": [[-8.308, 0.0, 0.0], [-4.154, -11.84, 0.0], [-2.591, 4.229, 44.21]], "species": ["Ru", "Ru", "Ru", "Ru", "Ru", "Ru", "Ru", "Ru", "Ru", "Ru", "Ru", "Ru", "Ru", "Ru", "Ru", "Ru", "Ru", "Ru", "Ru", "Ru", "Ru", "Ru", "Ru", "Ru", "Ru", "Ru", "Ru", "Ru", "Ru", "Ru", "As", "As", "As", "As", "As", "As", "Ga", "Ga", "Ga", "Ga", "As", "As", "As", "In", "As", "In", "In", "In", "Ga", "Ga", "Ga", "Ga", "As", "As", "As", "As", "As", "In", "As", "In", "As", "In", "As", "In", "Ga", "As", "Ga", "As", "Ga", "As", "Ga", "As", "As", "In", "As", "In", "As", "In", "As", "In", "Ga", "As", "Ga", "As", "Ga", "As", "Ga", "As", "As", "In", "As", "In", "As", "In", "As", "In", "Ga", "As", "Ga", "As", "Ga", "As", "Ga", "As", "As", "As", "As", "As", "In", "In", "In", "In", "Ga", "Ga", "Ga", "Ga", "As", "As", "As", "As", "In", "As", "In", "As", "As", "In", "As", "In", "Ga", "Ga", "Ga", "Ga", "Ga", "As", "As", "As", "As", "As", "Ru", "Ru", "Ru", "Ru", "Ru", "Ru", "Ru", "Ru", "Ru", "Ru", "Ru", "Ru", "Ru", "Ru", "Ru", "Ru", "Ru", "Ru", "Ru", "Ru", "Ru", "Ru", "Ru", "Ru", "Ru", "Ru", "Ru", "Ru", "Ru", "Ru", "Ru", "Ru", "Ru", "Ru", "Ru", "Ru", "Ru", "Ru", "Ru", "Ru", "Ru", "Ru", "Ru", "Ru", "Ru", "Ru", "Ru", "Ru", "Ru", "Ru", "Ru", "Ru", "Ru", "Ru", "Ru", "Ru", "Ru", "Ru", "Ru", "Ru", "Ru", "Ru", "Ru", "Ru", "Ru", "Ru", "Ru", "Ru", "Ru", "Ru", "Ru", "Ru", "Ru", "Ru", "Ru", "Ru", "Ru", "Ru", "Ru", "Ru", "Ru", "Ru", "Ru", "Ru", "Ru", "Ru", "Ru", "Ru", "Ru", "Ru"], "cartesian_positions_angstrom": [[-3.693, -8.539, -15.82], [-10.61, -10.885, -15.822], [-3.702, -3.795, -15.814], [-7.853, -1.437, -15.819], [-5.102, -6.148, -15.823], [-2.294, -6.165, -15.813], [-9.217, -3.808, -15.786], [-5.079, -1.424, -15.798], [-5.113, -10.884, -15.776], [-9.244, -8.527, -15.778], [-2.326, -1.413, -15.777], [-6.475, -8.522, -15.766], [-6.491, -3.798, -15.775], [-7.848, -10.89, -15.736], [-7.88, -6.136, -15.718], [-3.723, -6.96, -13.781], [-7.84, 0.134, -13.781], [-3.71, -2.222, -13.754], [-5.064, -4.58, -13.771], [-0.941, -2.174, -13.741], [-6.451, -2.204, -13.74], [-2.375, -4.558, -13.735], [-5.121, 0.121, -13.705], [-5.084, -9.289, -13.702], [-6.437, -6.938, -13.713], [-10.698, -9.366, -13.697], [-7.78, -9.348, -13.622], [-9.267, -6.939, -13.567], [-2.312, 0.126, -13.552], [-7.849, -4.545, -13.394], [-9.299, -8.684, -11.892], [-2.545, -6.068, -11.843], [-6.113, -3.661, -11.839], [-9.553, -3.586, -11.835], [-10.729, -11.045, -11.799], [-6.331, -10.029, -11.74], [-5.013, -7.311, -11.702], [-3.977, -0.791, -11.706], [-0.598, -0.714, -11.695], [-7.67, -6.298, -11.596], [-4.079, -1.394, -9.327], [-4.299, -7.472, -9.303], [-8.381, -1.274, -9.314], [-10.302, -8.718, -9.368], [-8.197, -7.104, -9.239], [-6.268, -2.829, -9.358], [-2.011, -3.024, -9.287], [-6.4, -9.011, -9.199], [-4.2, -5.959, -7.304], [-4.177, -0.034, -7.256], [-8.279, 0.048, -7.253], [-8.235, -5.842, -7.182], [-10.346, -10.435, -7.342], [-6.196, -4.484, -7.306], [-2.088, -4.63, -7.26], [-6.263, -10.571, -7.179], [-8.308, -7.283, -5.193], [-10.385, -8.88, -5.193], [-4.154, -7.283, -5.193], [-6.231, -8.88, -5.193], [-4.154, -1.363, -5.193], [-6.231, -2.96, -5.193], [-8.308, -1.363, -5.193], [-2.077, -2.96, -5.193], [-8.308, -5.92, -3.116], [-10.385, -10.478, -3.116], [-4.154, -5.92, -3.116], [-6.231, -10.478, -3.116], [-4.154, 0.0, -3.116], [-6.231, -4.557, -3.116], [-8.308, 0.0, -3.116], [-2.077, -4.557, -3.116], [-8.308, -7.283, -1.038], [-10.385, -8.88, -1.038], [-4.154, -7.283, -1.038], [-6.231, -8.88, -1.038], [-4.154, -1.363, -1.038], [-6.231, -2.96, -1.038], [-8.308, -1.363, -1.038], [-2.077, -2.96, -1.038], [-8.308, -5.92, 1.038], [-10.385, -10.478, 1.038], [-4.154, -5.92, 1.038], [-6.231, -10.478, 1.038], [-4.154, 0.0, 1.038], [-6.231, -4.557, 1.038], [-8.308, 0.0, 1.038], [-2.077, -4.557, 1.038], [-8.308, -7.283, 3.116], [-10.385, -8.88, 3.116], [-4.154, -7.283, 3.116], [-6.231, -8.88, 3.116], [-4.154, -1.363, 3.116], [-6.231, -2.96, 3.116], [-8.308, -1.363, 3.116], [-2.077, -2.96, 3.116], [-8.308, -5.92, 5.193], [-10.385, -10.478, 5.193], [-4.154, -5.92, 5.193], [-6.231, -10.478, 5.193], [-4.154, 0.0, 5.193], [-6.231, -4.557, 5.193], [-8.308, 0.0, 5.193], [-2.077, -4.557, 5.193], [-8.293, -1.369, 7.251], [-4.143, -1.37, 7.271], [-4.146, -7.273, 7.263], [-8.303, -7.274, 7.274], [-2.055, -2.946, 7.25], [-6.228, -8.853, 7.253], [-10.378, -8.876, 7.278], [-6.222, -2.986, 7.313], [-4.1, 0.056, 9.306], [-8.384, 0.031, 9.289], [-4.103, -5.892, 9.326], [-8.289, -5.979, 9.403], [-10.404, -10.556, 9.3], [-2.023, -4.596, 9.285], [-6.227, -10.384, 9.361], [-6.218, -4.586, 9.42], [-2.086, -2.987, 11.292], [-4.101, -1.324, 11.348], [-10.358, -8.948, 11.315], [-8.383, -1.325, 11.343], [-4.004, -7.201, 11.377], [-6.244, -2.824, 11.358], [-8.259, -7.41, 11.424], [-6.022, -8.927, 11.562], [-3.555, -6.507, 13.739], [-0.448, -0.852, 13.75], [-3.784, -0.965, 13.772], [-8.997, -6.858, 13.768], [-4.955, -9.931, 13.77], [-2.12, -3.736, 13.859], [-10.573, -9.958, 13.85], [-6.314, -5.883, 13.901], [-7.656, -9.913, 13.889], [-6.298, -2.776, 14.012], [-2.156, -1.964, 15.63], [-9.108, -9.026, 15.641], [-3.568, -9.029, 15.761], [-10.465, -6.676, 15.792], [-3.504, -4.328, 15.787], [-7.702, -1.915, 15.772], [-4.92, -1.917, 15.784], [-6.311, -4.361, 15.799], [-10.478, -11.419, 15.801], [-9.107, -4.324, 15.813], [-6.32, -9.046, 15.807], [-4.962, -6.667, 15.817], [-7.636, -6.653, 15.833], [-7.684, -11.421, 15.826], [-4.926, -11.412, 15.842], [-10.46, -9.833, 17.847], [-3.53, -2.727, 17.823], [-9.08, -2.723, 17.828], [-2.158, -5.095, 17.862], [-7.712, -9.816, 17.866], [-4.926, -9.818, 17.866], [-9.09, -7.48, 17.878], [-2.156, -0.374, 17.884], [-4.929, -0.351, 17.867], [-7.69, -0.368, 17.88], [-3.527, -7.475, 17.88], [-4.92, -5.089, 17.877], [-7.7, -5.085, 17.889], [-6.308, -7.469, 17.896], [-6.316, -2.718, 17.905], [-10.46, -11.4, 19.989], [-4.926, -11.401, 19.966], [-7.702, -1.934, 19.97], [-7.692, -11.402, 19.958], [-2.153, -1.94, 19.944], [-9.085, -4.29, 19.979], [-4.911, -1.934, 19.951], [-3.538, -4.291, 19.958], [-10.461, -6.663, 19.968], [-6.307, -4.298, 19.972], [-4.913, -6.67, 19.958], [-3.532, -9.039, 19.969], [-7.704, -6.668, 19.971], [-6.315, -9.041, 19.973], [-9.087, -9.038, 19.962], [-10.458, -9.832, 22.093], [-4.919, -9.83, 22.08], [-7.693, -0.36, 22.076], [-7.693, -9.833, 22.091], [-2.154, -0.36, 22.098], [-9.08, -2.726, 22.082], [-4.919, -0.365, 22.08], [-3.533, -2.725, 22.091], [-2.154, -5.096, 22.093], [-6.298, -2.722, 22.098], [-4.913, -5.094, 22.091], [-3.539, -7.46, 22.087], [-7.697, -5.095, 22.083], [-6.304, -7.461, 22.085], [-9.076, -7.462, 22.095], [-10.451, -11.397, 24.209], [-4.918, -11.398, 24.197], [-7.683, -1.926, 24.211], [-7.678, -11.397, 24.199], [-2.143, -1.923, 24.209], [-9.07, -4.294, 24.219], [-4.913, -1.929, 24.206], [-3.525, -4.293, 24.206], [-10.448, -6.664, 24.211], [-6.301, -4.296, 24.205], [-4.912, -6.662, 24.204], [-3.53, -9.03, 24.205], [-7.686, -6.661, 24.203], [-6.302, -9.025, 24.222], [-9.066, -9.028, 24.196], [-10.446, -9.827, 26.314], [-4.906, -9.835, 26.31], [-7.693, -0.351, 26.307], [-7.687, -9.831, 26.33], [-2.142, -0.364, 26.339], [-9.088, -2.715, 26.319], [-4.896, -0.355, 26.318], [-3.506, -2.723, 26.33], [-2.142, -5.096, 26.33], [-6.293, -2.718, 26.327], [-4.901, -5.086, 26.311], [-3.51, -7.459, 26.315], [-7.689, -5.092, 26.33], [-6.304, -7.447, 26.332], [-9.075, -7.453, 26.352]]}}, {"contact_face": "(0001)", "contact_strains_percent": [5.9, 0.0], "area_angstrom2": 73.8, "formula": "As41Ga21In19Ru87", "electron_barrier_eV": -0.45, "hole_barrier_eV": 0.97, "interface_energy_J_per_m2": 1.05, "k_mesh": [4, 4, 1], "largest_force_eV_per_angstrom": 0.032, "relaxation_settled": true, "thickest_mixed_layer_angstrom": 0.2, "contact_atoms": 87, "contact_atoms_over_3.6_angstrom_from_the_semiconductors": 63, "structure_from_the_learned_potential": {"lattice_angstrom": [[4.154, 5.92, 0.0], [-8.308, 5.92, 0.0], [-0.114, -2.611, 44.068]], "species": ["Ru", "Ru", "Ru", "Ru", "Ru", "Ru", "Ru", "Ru", "Ru", "Ru", "Ru", "Ru", "Ru", "Ga", "Ru", "Ru", "Ru", "Ru", "Ru", "Ru", "Ru", "Ru", "As", "As", "As", "Ga", "Ga", "In", "As", "As", "In", "In", "As", "In", "Ga", "Ga", "Ga", "As", "As", "As", "As", "In", "As", "In", "As", "In", "Ga", "As", "Ga", "As", "Ga", "As", "As", "In", "As", "In", "As", "In", "Ga", "As", "Ga", "As", "Ga", "As", "As", "In", "As", "In", "As", "In", "Ga", "As", "Ga", "As", "Ga", "As", "As", "As", "As", "In", "In", "In", "Ga", "Ga", "Ga", "As", "As", "As", "In", "As", "As", "As", "In", "In", "Ga", "Ga", "Ga", "As", "As", "As", "As", "As", "Ru", "Ru", "Ru", "Ru", "Ru", "Ru", "Ru", "Ru", "Ru", "Ru", "Ru", "Ru", "Ru", "Ru", "Ru", "Ru", "Ru", "Ru", "Ru", "Ru", "Ru", "Ru", "Ru", "Ru", "Ru", "Ru", "Ru", "Ru", "Ru", "Ru", "Ru", "Ru", "Ru", "Ru", "Ru", "Ru", "Ru", "Ru", "Ru", "Ru", "Ru", "Ru", "Ru", "Ru", "Ru", "Ru", "Ru", "Ru", "Ru", "Ru", "Ru", "Ru", "Ru", "Ru", "Ru", "Ru", "Ru", "Ru", "Ru", "Ru", "Ru", "Ru", "Ru", "Ru", "Ru", "Ru"], "cartesian_positions_angstrom": [[-2.406, 9.816, -15.767], [0.147, 8.715, -15.752], [-6.987, 6.597, -15.718], [-1.736, 4.468, -15.716], [3.171, 5.027, -15.672], [-2.096, 7.152, -15.697], [0.956, 3.314, -15.668], [-1.332, 1.737, -15.651], [0.565, 6.033, -15.664], [-4.725, 8.228, -15.675], [-4.33, 5.499, -15.682], [-0.143, 4.517, -13.679], [-2.484, 3.099, -13.687], [-3.286, 11.038, -13.676], [-4.915, 4.029, -13.658], [-3.08, 8.434, -13.643], [-5.772, 9.43, -13.604], [-0.481, 7.314, -13.594], [-2.695, 5.706, -13.593], [-5.323, 6.762, -13.549], [2.037, 6.273, -13.449], [0.394, 1.885, -13.469], [-1.396, 2.081, -11.846], [-2.103, 7.317, -11.728], [-6.243, 7.986, -11.701], [-4.3, 5.449, -11.656], [0.28, 5.811, -11.615], [3.348, 5.038, -11.505], [-4.195, 4.514, -9.399], [0.062, 4.739, -9.36], [-1.986, 3.086, -9.425], [-2.057, 8.74, -9.437], [-4.112, 10.36, -9.169], [-6.301, 8.882, -9.192], [-4.147, 5.873, -7.28], [0.023, 5.974, -7.226], [-4.187, 11.863, -7.208], [2.097, 7.353, -7.35], [-2.086, 7.258, -7.288], [-6.242, 7.212, -7.237], [-4.154, 4.557, -5.193], [-2.077, 8.88, -5.193], [-4.154, 10.478, -5.193], [-6.231, 8.88, -5.193], [0.0, 4.557, -5.193], [-2.077, 2.96, -5.193], [-4.154, 5.92, -3.116], [-2.077, 7.283, -3.116], [-8.308, 5.92, -3.116], [-6.231, 7.283, -3.116], [0.0, 5.92, -3.116], [2.077, 7.283, -3.116], [-4.154, 4.557, -1.038], [-2.077, 8.88, -1.038], [-4.154, 10.478, -1.038], [-6.231, 8.88, -1.038], [0.0, 4.557, -1.038], [-2.077, 2.96, -1.038], [-4.154, 5.92, 1.038], [-2.077, 7.283, 1.038], [-8.308, 5.92, 1.038], [-6.231, 7.283, 1.038], [0.0, 5.92, 1.038], [2.077, 7.283, 1.038], [-4.154, 4.557, 3.116], [-2.077, 8.88, 3.116], [-4.154, 10.478, 3.116], [-6.231, 8.88, 3.116], [0.0, 4.557, 3.116], [-2.077, 2.96, 3.116], [-4.154, 5.92, 5.193], [-2.077, 7.283, 5.193], [-8.308, 5.92, 5.193], [-6.231, 7.283, 5.193], [0.0, 5.92, 5.193], [2.077, 7.283, 5.193], [-4.142, 10.468, 7.254], [-0.015, 4.505, 7.25], [-4.156, 4.568, 7.289], [-2.069, 8.894, 7.239], [-6.217, 8.865, 7.282], [-2.107, 2.939, 7.284], [-4.124, 11.883, 9.265], [-0.071, 5.865, 9.294], [-4.128, 5.934, 9.358], [2.042, 7.156, 9.312], [-2.078, 7.281, 9.32], [-6.206, 7.298, 9.424], [-2.025, 8.968, 11.281], [-4.099, 10.53, 11.31], [-0.212, 4.504, 11.337], [-3.99, 4.442, 11.336], [-6.282, 9.068, 11.358], [-2.078, 2.606, 11.496], [-3.908, 11.026, 13.707], [-0.751, 5.039, 13.725], [-3.676, 4.806, 13.749], [0.742, 7.44, 13.801], [-5.633, 6.72, 13.846], [-0.431, 1.941, 13.867], [-2.183, 8.534, 13.897], [2.117, 3.657, 14.006], [-0.34, 8.83, 15.484], [-7.46, 6.631, 15.595], [0.345, 3.485, 15.606], [-5.14, 8.239, 15.727], [-2.216, 4.532, 15.744], [-1.934, 1.81, 15.742], [-2.942, 9.867, 15.77], [2.732, 5.096, 15.798], [0.072, 6.15, 15.81], [-2.599, 7.17, 15.802], [-4.824, 5.584, 15.849], [-0.971, 7.406, 17.81], [-0.17, 1.987, 17.819], [2.043, 3.593, 17.821], [-3.581, 8.437, 17.843], [-3.964, 11.158, 17.83], [-2.883, 3.077, 17.838], [-0.608, 4.656, 17.837], [-5.922, 6.857, 17.845], [-1.339, 10.041, 17.855], [1.678, 6.294, 17.862], [-3.207, 5.716, 17.886], [-7.5, 6.671, 19.95], [0.444, 3.439, 19.934], [-2.194, 4.5, 19.963], [-4.866, 5.602, 19.942], [2.722, 5.04, 19.938], [0.038, 6.137, 19.937], [-2.563, 7.202, 19.955], [-5.232, 8.29, 19.938], [-1.811, 1.833, 19.924], [-0.315, 8.821, 19.948], [-2.966, 9.904, 19.953], [-0.206, 1.987, 22.053], [-0.569, 4.674, 22.051], [-3.238, 5.753, 22.05], [-5.872, 6.836, 22.052], [1.689, 6.294, 22.033], [-0.956, 7.367, 22.056], [-3.609, 8.446, 22.051], [2.059, 3.603, 22.05], [-2.842, 3.055, 22.052], [-1.346, 10.066, 22.051], [-3.981, 11.135, 22.06], [-7.484, 6.664, 24.164], [0.45, 3.432, 24.158], [-2.198, 4.518, 24.146], [-4.856, 5.601, 24.162], [2.704, 5.054, 24.158], [0.084, 6.122, 24.15], [-2.589, 7.211, 24.152], [-5.227, 8.288, 24.159], [-1.818, 1.821, 24.159], [-0.313, 8.831, 24.146], [-2.956, 9.893, 24.168], [-0.189, 1.974, 26.264], [-0.582, 4.654, 26.25], [-3.231, 5.752, 26.246], [-5.871, 6.848, 26.283], [1.696, 6.287, 26.266], [-0.936, 7.374, 26.223], [-3.62, 8.446, 26.286], [2.058, 3.612, 26.281], [-2.859, 3.079, 26.247], [-1.316, 10.062, 26.269], [-3.99, 11.134, 26.275]]}, "structure_relaxed_in_r2scan": {"lattice_angstrom": [[4.154, 5.92, 0.0], [-8.308, 5.92, 0.0], [-0.1, -2.6, 44.013]], "species": ["Ru", "Ru", "Ru", "Ru", "Ru", "Ru", "Ru", "Ru", "Ru", "Ru", "Ru", "Ru", "Ru", "Ga", "Ru", "Ru", "Ru", "Ru", "Ru", "Ru", "Ru", "Ru", "As", "As", "As", "Ga", "Ga", "In", "As", "As", "In", "In", "As", "In", "Ga", "Ga", "Ga", "As", "As", "As", "As", "In", "As", "In", "As", "In", "Ga", "As", "Ga", "As", "Ga", "As", "As", "In", "As", "In", "As", "In", "Ga", "As", "Ga", "As", "Ga", "As", "As", "In", "As", "In", "As", "In", "Ga", "As", "Ga", "As", "Ga", "As", "As", "As", "As", "In", "In", "In", "Ga", "Ga", "Ga", "As", "As", "As", "In", "As", "As", "As", "In", "In", "Ga", "Ga", "Ga", "As", "As", "As", "As", "As", "Ru", "Ru", "Ru", "Ru", "Ru", "Ru", "Ru", "Ru", "Ru", "Ru", "Ru", "Ru", "Ru", "Ru", "Ru", "Ru", "Ru", "Ru", "Ru", "Ru", "Ru", "Ru", "Ru", "Ru", "Ru", "Ru", "Ru", "Ru", "Ru", "Ru", "Ru", "Ru", "Ru", "Ru", "Ru", "Ru", "Ru", "Ru", "Ru", "Ru", "Ru", "Ru", "Ru", "Ru", "Ru", "Ru", "Ru", "Ru", "Ru", "Ru", "Ru", "Ru", "Ru", "Ru", "Ru", "Ru", "Ru", "Ru", "Ru", "Ru", "Ru", "Ru", "Ru", "Ru", "Ru", "Ru"], "cartesian_positions_angstrom": [[-2.443, 9.798, -15.793], [0.132, 8.723, -15.757], [-7.011, 6.582, -15.729], [-1.743, 4.452, -15.704], [3.166, 5.024, -15.691], [-2.123, 7.139, -15.735], [0.903, 3.302, -15.693], [-1.37, 1.73, -15.674], [0.54, 6.017, -15.682], [-4.732, 8.217, -15.696], [-4.376, 5.497, -15.688], [-0.135, 4.514, -13.702], [-2.487, 3.064, -13.716], [-3.26, 11.008, -13.697], [-4.923, 4.014, -13.669], [-3.085, 8.38, -13.682], [-5.794, 9.422, -13.651], [-0.494, 7.309, -13.647], [-2.744, 5.705, -13.619], [-5.308, 6.783, -13.591], [2.007, 6.27, -13.478], [0.398, 1.871, -13.466], [-1.419, 2.103, -11.843], [-2.098, 7.34, -11.728], [-6.238, 7.983, -11.718], [-4.296, 5.364, -11.67], [0.2, 5.766, -11.641], [3.37, 5.057, -11.554], [-4.188, 4.518, -9.364], [0.055, 4.746, -9.351], [-1.982, 3.076, -9.423], [-2.052, 8.739, -9.446], [-4.126, 10.357, -9.182], [-6.311, 8.884, -9.209], [-4.146, 5.882, -7.281], [0.023, 5.974, -7.231], [-4.191, 11.852, -7.229], [2.098, 7.352, -7.333], [-2.084, 7.267, -7.274], [-6.246, 7.219, -7.234], [-4.154, 4.557, -5.193], [-2.077, 8.88, -5.193], [-4.154, 10.478, -5.193], [-6.231, 8.88, -5.193], [0.0, 4.557, -5.193], [-2.077, 2.96, -5.193], [-4.154, 5.92, -3.116], [-2.077, 7.283, -3.116], [-8.308, 5.92, -3.116], [-6.231, 7.283, -3.116], [0.0, 5.92, -3.116], [2.077, 7.283, -3.116], [-4.154, 4.557, -1.038], [-2.077, 8.88, -1.038], [-4.154, 10.478, -1.038], [-6.231, 8.88, -1.038], [0.0, 4.557, -1.038], [-2.077, 2.96, -1.038], [-4.154, 5.92, 1.038], [-2.077, 7.283, 1.038], [-8.308, 5.92, 1.038], [-6.231, 7.283, 1.038], [0.0, 5.92, 1.038], [2.077, 7.283, 1.038], [-4.154, 4.557, 3.116], [-2.077, 8.88, 3.116], [-4.154, 10.478, 3.116], [-6.231, 8.88, 3.116], [0.0, 4.557, 3.116], [-2.077, 2.96, 3.116], [-4.154, 5.92, 5.193], [-2.077, 7.283, 5.193], [-8.308, 5.92, 5.193], [-6.231, 7.283, 5.193], [0.0, 5.92, 5.193], [2.077, 7.283, 5.193], [-4.145, 10.472, 7.246], [-0.015, 4.518, 7.245], [-4.152, 4.572, 7.278], [-2.07, 8.89, 7.255], [-6.222, 8.867, 7.292], [-2.102, 2.94, 7.294], [-4.117, 11.862, 9.279], [-0.069, 5.86, 9.309], [-4.128, 5.93, 9.356], [2.048, 7.15, 9.293], [-2.076, 7.281, 9.32], [-6.21, 7.291, 9.4], [-2.047, 8.97, 11.286], [-4.136, 10.508, 11.309], [-0.183, 4.51, 11.342], [-4.031, 4.465, 11.34], [-6.292, 8.978, 11.413], [-2.087, 2.671, 11.435], [-3.891, 11.015, 13.728], [-0.754, 5.006, 13.75], [-3.692, 4.749, 13.771], [0.797, 7.488, 13.833], [-5.604, 6.781, 13.848], [-0.407, 1.971, 13.873], [-2.18, 8.516, 13.903], [2.133, 3.689, 14.016], [-0.361, 8.827, 15.529], [-7.446, 6.646, 15.574], [0.371, 3.501, 15.62], [-5.138, 8.256, 15.754], [-2.218, 4.559, 15.765], [-1.907, 1.826, 15.763], [-2.934, 9.862, 15.794], [2.741, 5.111, 15.832], [0.088, 6.177, 15.822], [-2.605, 7.217, 15.85], [-4.811, 5.605, 15.851], [-0.955, 7.402, 17.838], [-0.16, 2.007, 17.822], [2.05, 3.607, 17.83], [-3.585, 8.46, 17.865], [-3.946, 11.182, 17.833], [-2.845, 3.094, 17.842], [-0.581, 4.675, 17.826], [-5.896, 6.871, 17.838], [-1.333, 10.067, 17.854], [1.692, 6.313, 17.846], [-3.216, 5.749, 17.88], [-7.498, 6.681, 19.933], [0.435, 3.45, 19.926], [-2.186, 4.524, 19.933], [-4.862, 5.61, 19.927], [2.72, 5.057, 19.919], [0.059, 6.136, 19.924], [-2.577, 7.212, 19.936], [-5.224, 8.298, 19.932], [-1.804, 1.838, 19.906], [-0.304, 8.835, 19.904], [-2.962, 9.916, 19.933], [-0.21, 1.996, 22.025], [-0.574, 4.683, 22.018], [-3.235, 5.761, 22.015], [-5.867, 6.84, 22.018], [1.698, 6.303, 21.993], [-0.95, 7.38, 22.02], [-3.605, 8.455, 22.027], [2.058, 3.614, 22.017], [-2.847, 3.063, 22.025], [-1.337, 10.071, 22.012], [-3.984, 11.142, 22.023], [-7.501, 6.67, 24.118], [0.441, 3.441, 24.113], [-2.204, 4.515, 24.112], [-4.874, 5.607, 24.132], [2.687, 5.061, 24.121], [0.077, 6.136, 24.121], [-2.596, 7.215, 24.12], [-5.238, 8.297, 24.125], [-1.835, 1.825, 24.133], [-0.325, 8.838, 24.108], [-2.96, 9.901, 24.123], [-0.188, 1.985, 26.227], [-0.574, 4.66, 26.212], [-3.254, 5.752, 26.188], [-5.878, 6.852, 26.251], [1.697, 6.297, 26.238], [-0.945, 7.391, 26.182], [-3.616, 8.456, 26.217], [2.041, 3.619, 26.235], [-2.874, 3.074, 26.221], [-1.332, 10.077, 26.224], [-4.002, 11.137, 26.228]]}}], "notes_on_the_results": {"notes": ["at electron barriers under 0.17 eV the Fermi level is inside r²SCAN's own conduction band, whose electrons may hold the barrier up", "the search could add or remove atoms at the chemical potentials given, as if from a reservoir, and the interface energy includes what that gained; had the two crystals been their only source, with pure elements left over or the alloy's proportions shifted, the same cells would give 1.10 J/m², or less if those elements reacted in turn", "the calculated gap is 0.2 to 0.4 eV narrower than the measured one"]}, "run_times": ["structure search with the learned potential PET-MAD, 3 runs (168 to 228 atoms): 839 to 1,149 s each on 16 vCPUs (AMD EPYC).", "r²SCAN relaxation in our DFT code (228 atoms): 503 s on 60 vCPUs (AMD EPYC).", "r²SCAN single point in our DFT code (228 atoms): 695 s on 60 vCPUs (AMD EPYC).", "r²SCAN relaxation in our DFT code (168 atoms): 482 s on 16 vCPUs (AMD EPYC).", "r²SCAN single point in our DFT code (168 atoms): 236 s on 60 vCPUs (AMD EPYC)."]}